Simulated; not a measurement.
{"formula": "ScNiBi", "space_group": "F-43m", "property": "Seebeck coefficient against doping and temperature", "of": {"carriers": "electrons"}, "method": {"name": "Boltzmann equation at a constant relaxation time, on r²SCAN's bands with spin–orbit coupling", "program": "The DFT code and BoltzTraP2 26.3.1", "known_error": "In our tests on 18 doped crystals with gaps under 1 eV in r²SCAN, it missed 76 measured coefficients by 24 μV/K in the median, and nine in ten by under 100."}, "notes": ["BoltzTraP2 interpolated the bands from 176 k-points that symmetry leaves distinct, and misses further points near the edges by about 1 meV.", "Each mass is that of one parabolic band with as many electrons and the same conductivity or Seebeck coefficient. Those are of the electrons alone, and count the undoped crystal's own among them.", "While one sign of carrier conducts, the coefficient depends on how the relaxation time changes with energy, and not on its length. The second set of values has scattering in proportion to the density of states, which in doped crystals missed measurements by more, nearly always falling short, and sometimes had the wrong sign.", "Doping only moves the Fermi level in the static crystal's bands, which is crude at 10²¹ per cm³. Phonon drag and polarons are left out, and whether the crystal can be so doped or so heated isn't calculated.", "The remaining notes are on the crystal's structure and ground state.", "Without spin–orbit coupling, the gap in r²SCAN of a compound of Pb, Bi or Po can be far wider than the real one, as it is in PbTe and Bi₂Te₃."], "caution": "Some of these results are doubtful; see the notes after them.", "values": {"net_doping_per_cm3": [1e+18, 1e+19, 1e+20, 1e+21], "seebeck_coefficient_microvolt_per_K": {"300 K": [-172, -408, -228, -68], "600 K": [1, -71, -269, -120], "900 K": [-6, -24, -165, -156]}, "seebeck_coefficient_with_scattering_by_density_of_states_microvolt_per_K": {"300 K": [188, -330, -200, -50], "600 K": [165, 132, -169, -93], "900 K": [118, 111, 8, -118]}, "conductivity_over_relaxation_time_1e18_per_ohm_m_s": {"300 K": [0.082, 0.34, 3.4, 37], "600 K": [1.5, 1.5, 3.8, 36], "900 K": [5.2, 5.2, 6.1, 36]}, "undoped_seebeck_coefficient_microvolt_per_K": {"300 K": 55, "600 K": 9, "900 K": -4}, "undoped_seebeck_coefficient_with_scattering_by_density_of_states_microvolt_per_K": {"300 K": 308, "600 K": 168, "900 K": 119}, "undoped_conductivity_over_relaxation_time_1e18_per_ohm_m_s": {"300 K": 0.08, "600 K": 1.6, "900 K": 5.2}, "undoped_carriers_of_each_sign_per_cm3": {"300 K": 9.4e+17, "600 K": 1.8e+19, "900 K": 6.3e+19}, "fermi_level_above_the_conduction_band_bottom_eV": {"300 K": [-0.11, -0.07, 0.0, 0.14], "600 K": [-0.14, -0.13, -0.05, 0.13], "900 K": [-0.16, -0.16, -0.1, 0.11]}, "conductivity_mass_in_electron_masses": {"300 K": [0.86, 0.86, 0.84, 0.77], "600 K": [0.8, 0.8, 0.8, 0.78], "900 K": [0.79, 0.79, 0.79, 0.79]}, "seebeck_mass_in_electron_masses": {"300 K": [2.7, 2.7, 2.6, 2.3], "600 K": [2.5, 2.5, 2.4, 2.3], "900 K": [2.3, 2.3, 2.3, 2.2]}, "highest_power_factor_over_relaxation_time_1e10_W_per_m_K2_s": {"300 K": 21, "600 K": 53, "900 K": 88}, "doping_at_that_power_factor_per_cm3": {"300 K": 3e+20, "600 K": 7e+20, "900 K": 1e+21}, "seebeck_coefficient_at_that_power_factor_microvolt_per_K": {"300 K": -138, "600 K": -142, "900 K": -156}, "gap_of_these_bands_eV": 0.21}, "structure": {"cell": {"a": 6.21}, "sites": [["Sc", "4a", 0, 0, 0], ["Ni", "4c", 0.25, 0.25, 0.25], ["Bi", "4b", 0.5, 0.5, 0.5]], "relaxed_in": "r²SCAN", "starting_structure": "a calculated one from the Materials Project"}, "ground_state": {"method": "r²SCAN", "program": "dft", "energy_above_hull_meV_per_atom": 0, "magnetic_order": "none"}, "notes_on_the_results": {"notes": ["The undoped crystal's own electrons and holes change the coefficient by 10 μV/K or more up to 10¹⁹ per cm³ at 300 K, up to 10²⁰ at 600 K and up to 10²⁰ at 900 K, and the second set's often at heavier doping and lower temperature too. Those values, of which some even have their sign reversed, hang on the gap, and on giving electrons and holes the same relaxation time. HSE06 gives these bands a gap of 0.18 eV.", "The bands have a gap of 0.21 eV, against a gap of 0.26 eV without spin–orbit coupling.", "Within 0.3 eV of their bottom, the conduction bands have minima at X (3 valleys). Valleys with a barrier of under 15 meV between them count as one.", "The undoped values hang on the gap, and the coefficient above all on the assumption that electrons and holes have the same relaxation time. At 900 K the two sets disagree even in its sign, so the bands alone don't settle it.", "The highest power factor is sought among the dopings of 10¹⁷ to 10²¹ per cm³ that give the coefficient the carriers' own sign, and leave the Fermi level within 0.5 eV of the gap. At 900 K it is still rising at one of those limits."]}, "run_times": {"this_property": ["r²SCAN+SOC single point with band energies, 4 runs (3 atoms, 7×7×7 k-mesh): from 8 s (bands at 5 k-points) to 20 s (bands at 85 k-points) on 4 vCPUs (AMD EPYC), summing to 60 s.", "BoltzTraP2, band interpolation and Boltzmann transport (3 atoms, 12 bands, 176 irreducible k-points): 20 s on 4 vCPUs (Intel Xeon).", "BoltzTraP2, band interpolation and search for valleys (3 atoms, 12 bands, 176 irreducible k-points): 27 s on 4 vCPUs (Intel Xeon).", "Together these used 7.1 vCPU-minutes."]}}